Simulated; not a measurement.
{"formula": "MnRh6Zn5", "space_group": "Cmmm", "property": "plasma frequency and Fermi velocity", "method": {"name": "r²SCAN", "program": "The DFT code and BoltzTraP2 26.3.1", "known_error": "In our tests on 28 metals, its plasma frequencies missed the measured ones by 13% in the median and were mostly too high, most of all in the magnets Fe and FeSn, at 1.7 and 2.6 times the measured."}, "notes": ["BoltzTraP2 interpolated the bands from 5494 irreducible k-points. The sums over the Fermi surface are at 300 K, without spin–orbit coupling. The plasma frequency is Drude's, unscreened. All electrons are taken to have one mean free path λ, which isn't calculated. Correlations that make electrons heavier are left out.", "These are the figures of the magnetic order that is given, and can change much with that order.", "The remaining notes are on the crystal's structure and ground state.", "r²SCAN can give a metal moments that are too large, or that the real one lacks, and can choose the wrong order."], "values": {"plasma_frequency_eV": 3.59, "rms_fermi_velocity_1e5_m_per_s": 3.53, "resistivity_times_mean_free_path_1e-16_ohm_m2": 14.9, "lowest_plasma_frequency_eV": 3.22, "highest_plasma_frequency_eV": 4.14, "resistivity_times_mean_free_path_along_best_axis_1e-16_ohm_m2": 11.2, "resistivity_times_mean_free_path_along_worst_axis_1e-16_ohm_m2": 18.4}, "structure": {"cell": {"a": 4.23, "b": 12.673, "c": 5.976}, "sites": [["Mn", "2a", 0, 0, 0], ["Rh", "4l", 0, 0.5, 0.251], ["Rh", "8n", 0, 0.1664, 0.25], ["Zn", "2d", 0, 0, 0.5], ["Zn", "4i", 0, 0.334, 0], ["Zn", "4j", 0, 0.3334, 0.5]], "relaxed_in": "r²SCAN", "starting_structure": "a calculated one from the Alexandria database"}, "ground_state": {"method": "r²SCAN", "program": "dft", "energy_above_hull_meV_per_atom": 0, "magnetic_order": "antiferromagnetic"}, "notes_on_the_results": {"notes": ["The plasma frequency is 4.14 eV along a, 3.34 along c and 3.22 along b, with a root mean square of 3.59. On their own k-mesh, these sums have 0.53 states per eV and atom at the Fermi level.", "The resistivity times λ is 11.2 × 10⁻¹⁶ Ω m² along a, 17.4 along c and 18.4 along b, with a harmonic mean of 14.9."]}, "run_times": {"this_property": ["r²SCAN single point with band energies, 42 runs (24 atoms, 288 k-points, spin-polarised): from 32 s (bands at 54 k-points) to 2.7 min (bands at 305 k-points) on 16 vCPUs (AMD EPYC), summing to 77 min.", "BoltzTraP2, band interpolation and Boltzmann transport, 5 runs (24 atoms): from 6 s (32 bands, 54 irreducible k-points) to 33 s (32 bands, 2,106 irreducible k-points) on 4 vCPUs (AMD EPYC), summing to 65 s.", "BoltzTraP2, band interpolation and Boltzmann transport (24 atoms, 32 bands, 5,494 irreducible k-points): 2.0 min on 32 vCPUs (AMD EPYC).", "Together these used 22 vCPU-hours."]}}